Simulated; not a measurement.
{"formula": "TiPdSn", "space_group": "P6_3/mmc", "property": "Bader charges", "method": {"name": "r²SCAN, with Bader's analysis of the density", "program": "our DFT code", "known_error": "In our tests on over 100 crystals, our DFT code's and VASP's mean charges of an element differed by 0.01 e in the median, and by about 0.3 e at most, in perchlorates, where our DFT code's match a calculation with all the electrons."}, "notes": ["A Bader charge is not an oxidation state: in a salt it's usually smaller, and in an alloy it also counts how the atoms share the space.", "Our own script averages the atoms' charges, and gives any maximum of the density on a bond between two like atoms of a non-metal or metalloid to those atoms.", "Electrons between the atoms, as in an electride, count as an atom's unless the density has a maximum there.", "The values leave out spin–orbit coupling.", "The remaining notes are on the crystal's structure and ground state.", "A non-collinear magnetic order, of which none was calculated, may be lower."], "caution": "The crystal's structure or ground state is in some doubt; see the notes after the results.", "structure": {"cell": {"a": 4.572, "c": 5.871}, "sites": [["Ti", "2a", 0, 0, 0], ["Pd", "2c", "1/3", "2/3", 0.25], ["Sn", "2d", "1/3", "2/3", 0.75]], "relaxed_in": "r²SCAN", "starting_structure": "a calculated one from the Open Quantum Materials Database"}, "values": {"mean_charges_e": {"Ti": 1.23, "Pd": -1.08, "Sn": -0.14}, "mean_basin_volumes_Å3": {"Ti": 11.9, "Pd": 20.5, "Sn": 20.7}}, "ground_state": {"method": "r²SCAN", "program": "our DFT code", "energy_above_hull_meV_per_atom": 92, "magnetic_order": "antiferromagnetic"}, "notes_on_the_results": {"notes": ["The remaining notes are on the crystal's structure and ground state.", "The crystal's relaxation began in space group P6_3mc with 6 atoms in the primitive cell, and ended within 0.03 Å of the higher symmetry of space group P6_3/mmc.", "The crystal lies 92 meV per atom above another structure of this formula, one from the Materials Project in space group F-43m.", "Only some starts reach its moments, and DFT often gives such a metal moments that the real one lacks, so this one's may not be real.", "In its magnetic order, a distortion strains the crystal by up to 0.6% and shifts atoms by up to 0.01 Å, which is averaged out in the structure that is given."]}, "run_times": {"this_property": ["Our DFT code, r²SCAN single point with Bader charges (12 atoms, 576 k-points, spin-polarised): 2.0 min on 16 vCPUs (Intel Xeon)."]}}